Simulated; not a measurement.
{"formula": "Y4TeS3", "space_group": "P6_3/mmc", "property": "electron–phonon coupling and superconductivity", "method": {"name": "Harmonic phonons and their coupling to the electrons by linear response in r²SCAN, without spin–orbit coupling, and then the isotropic Eliashberg equations, with an assumed μ* of 0.13, the conventional value (arXiv:cond-mat/9604124), which we take at the phonons' root mean square energy", "program": "dft", "known_error": "In our tests on 39 superconductors it gave 0.3 to 5.5 times the measured transition temperature, and typically 1.3 times, on 20 its λ was typically 1.5 times the value inferred from experiment, and a few metals that hardly superconduct, or don't, got transitions of up to 12 K."}, "notes": ["The mesh of phonons stands for a supercell 12 Å wide. The electrons' smearing of 0.4 eV, with which the phonons were calculated, can hide a weak charge-density wave. For the sums over the Fermi surface, the phonons and their coupling were interpolated onto a much denser mesh.", "A transition temperature of zero means that none was found down to 0.1 K."], "caution": "Some of these results are doubtful; see the notes after them.", "structure": {"cell": {"a": 3.978, "c": 26.832}, "sites": [["Y", "4e", 0, 0, 0.1724], ["Y", "4f", "1/3", "2/3", 0.0617], ["Te", "2c", "1/3", "2/3", 0.25], ["S", "2a", 0, 0, 0], ["S", "4f", "1/3", "2/3", 0.6169]], "relaxed_in": "r²SCAN", "starting_structure": "a calculated one from the Alexandria database"}, "values": {"electron_phonon_coupling_lambda": 0.32, "lambda_by_the_element_that_moves": {"Y": 0.21, "Te": 0.04, "S": 0.07}, "three_lowest_branches_share_of_lambda_percent": 10, "most_strongly_coupled_share_of_the_zone_that_gives_half_of_lambda_percent": 34, "superconducting_temperature_K": 0.0, "superconducting_temperature_at_other_mu_star_K": {"0.10": 0.14, "0.16": 0}, "superconducting_temperature_anisotropic_K": 0.0, "sommerfeld_coefficient_with_phonon_enhancement_mJ_per_K2_per_mol_of_formula_units": 8.0, "states_of_both_spins_at_fermi_level_per_eV_per_atom": 0.32, "plasma_energy_eV": 2.6, "root_mean_square_fermi_speed_1e6_m_per_s": 0.43, "coupling_weighted_logarithmic_mean_phonon_energy_meV": 16, "coupling_weighted_root_mean_square_phonon_energy_meV": 19, "lambda_times_mean_square_phonon_energy_meV2": 120, "phonon_energy_below_which_half_of_lambda_lies_meV": 15, "highest_phonon_energy_meV": 39}, "ground_state": {"method": "r²SCAN", "program": "dft", "energy_above_hull_meV_per_atom": 9, "magnetic_order": "none"}, "notes_on_the_results": {"notes": ["With an eighth of the points on the mesh for the Fermi surface, λ comes out 1% lower. The full mesh's density of states is within 3% of the converged one. The phonons' own mesh wasn't refined. The phonons were calculated directly at none of the wavevectors that would double the primitive cell, so an instability there could be missed."]}, "run_times": {"this_property": ["r²SCAN single point, 2 runs (16 atoms): 8 s (36 k-points) and 30 s (294 k-points) on 4 vCPUs (Intel Xeon).", "r²SCAN relaxation (16 atoms, 200 k-points, 2 steps): 12 s on 16 vCPUs (Intel Xeon).", "r²SCAN DFPT electron–phonon coupling with its ground state, Boltzmann resistivity and Eliashberg equations (16 atoms, 243 k-points, 9-point q-mesh, 4,608-point fine k- and q-mesh): 95 min on 60 vCPUs (Intel Xeon).", "Together these used 95 vCPU-hours."]}}